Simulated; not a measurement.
{"formula": "RbSb3Se5", "space_group": "Pnma", "property": "spin–orbit splittings at the band edges", "method": {"name": "r²SCAN with spin–orbit coupling", "program": "dft", "known_error": "In our tests on 11 semiconductors with no atom heavier than tellurium, r²SCAN's split-off energies were typically 5% under the measured ones (in Carrier and Wei, arXiv:cond-mat/0403409), while its gaps are usually too narrow, and its spin splittings have had only one test against measurement (Sakano et al., arXiv:1205.3005)."}, "notes": ["The bands, and so the gap, were made self-consistent with spin–orbit coupling, with no atom moved.", "The crystal has an inversion, which with time reversal keeps every level twofold, so no band's spins are split.", "Coordinates of k are in the reciprocal axes of the conventional cell.", "The remaining notes are on the crystal's structure and ground state.", "A real form can lie above another if it is made at high pressure or temperature. DFT can also misrank two forms, as r²SCAN puts rutile above anatase, and hcp Co above bcc.", "Without spin–orbit coupling, a narrow gap in r²SCAN+rVV10 of a compound of Sb, Te, Hg or Tl can be too wide as well as too narrow."], "values": {"r²SCAN_gap_without_the_coupling_eV": 0.93, "r²SCAN_gap_with_the_coupling_eV": 0.86, "valence_top_at": "Γ", "conduction_bottom_at": "zone-boundary point k = (0.5, 0, 0)", "valence_spin_splitting_meV": 0, "valence_spin_splitting_coefficient_α_eV_Å": 0, "conduction_spin_splitting_meV": 0, "conduction_spin_splitting_coefficient_α_eV_Å": 0}, "structure": {"cell": {"a": 22.14, "b": 4.06, "c": 12.285}, "sites": [["Rb", "4c", 0.092, 0.25, 0.1754], ["Sb", "4c", 0.1614, 0.25, 0.8327], ["Sb", "4c", 0.1978, 0.25, 0.473], ["Sb", "4c", 0.4406, 0.25, 0.1213], ["Se", "4c", 0.0389, 0.25, 0.7841], ["Se", "4c", 0.0772, 0.25, 0.4563], ["Se", "4c", 0.2958, 0.25, 0.8216], ["Se", "4c", 0.3213, 0.25, 0.1572], ["Se", "4c", 0.3387, 0.25, 0.4855]], "relaxed_in": "r²SCAN+rVV10", "starting_structure": "a calculated one from the Materials Project"}, "ground_state": {"method": "r²SCAN+rVV10", "program": "dft", "energy_above_hull_meV_per_atom": 22, "magnetic_order": "none"}, "notes_on_the_results": {"notes": ["Without the coupling, neither edge is a threefold level that lies clear of the other bands, so no split-off energy is given.", "The remaining notes are on the crystal's structure and ground state.", "The crystal lies 22 meV per atom above another structure of this formula, a measured one (COD 1540959) in space group P2_1/c."]}, "run_times": {"this_property": ["r²SCAN single point (36 atoms, 10 k-points): 30 s on 4 vCPUs (Intel Xeon).", "r²SCAN single point (36 atoms, 42 k-points): 21 s on 16 vCPUs (AMD EPYC).", "r²SCAN single point with band energies, 2 runs (36 atoms, 20 k-points): 29 s (bands at 9 k-points) and 43 s (bands at 40 k-points) on 16 vCPUs (Intel Xeon).", "r²SCAN+SOC single point with band energies (36 atoms, 16 k-points, with a search for the band edges over many further k-points): 2.3 min on 16 vCPUs (Intel Xeon).", "Together these used 64 vCPU-minutes."]}}